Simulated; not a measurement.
{"formula": "PdCr3S6", "space_group": "R-3", "property": "electric field gradients and quadrupole couplings", "method": {"name": "r²SCAN", "program": "dft", "known_error": "In our tests on 74 crystals, none a known magnet or with a U, 83 quadrupole couplings lay typically 10% from the measured ones, but small ones can be far off, and in four salts with nearly degenerate d orbitals Fe's Mössbauer splittings were mostly 1.6 to 3 times too large."}, "notes": ["The gradients are for atoms at rest. Vzz is the tensor's principal value of largest size. A coupling is the size of eQVzz/h, for the isotope's tabulated quadrupole moment Q (Stone, IAEA, INDC(NDS)-0833, 2021). A site's number counts its element's sites in the structure's order.", "The gradients are those of the magnetic state, whose order, uneven filling of the orbitals or slight distortion can give a site a gradient or an asymmetry that the structure's symmetry forbids. Where it makes a site's atoms differ, the largest is given. An NQR line leaves out the hyperfine field of that order, which would split it.", "The remaining notes are on the crystal's structure and ground state.", "Without a U, r²SCAN can turn an insulating sulfide or selenide with moments into a metal, as r²SCAN did GaV₄S₈ in our tests, though most such metals had no gap in HSE06 either.", "r²SCAN can give a metal moments that are too large, or that the real one lacks, and can choose the wrong order."], "caution": "Some of these results are doubtful; see the notes after them.", "values": {"sites": {"Pd": {"Vzz_1e21_V_per_m2": null}, "Cr1": {"Vzz_1e21_V_per_m2": -0.37, "asymmetry": 0.0, "isotope": "53Cr", "quadrupole_coupling_size_MHz": 1.35, "highest_NQR_line_MHz": 0.673}, "Cr2": {"Vzz_1e21_V_per_m2": -0.07, "asymmetry": 0.0, "isotope": "53Cr", "quadrupole_coupling_size_MHz": 0.265, "highest_NQR_line_MHz": 0.133}, "S": {"Vzz_1e21_V_per_m2": 7.89, "asymmetry": 0.2, "Vzz_axis": "towards a neighbouring Pd", "isotope": "33S", "quadrupole_coupling_size_MHz": 13.2, "highest_NQR_line_MHz": 6.66}}}, "structure": {"cell": {"a": 5.947, "c": 17.275}, "sites": [["Pd", "3a", 0, 0, 0], ["Cr", "3b", 0, 0, 0.5], ["Cr", "6c", 0, 0, 0.1763], ["S", "18f", 0.0091, 0.3498, 0.7562]], "relaxed_in": "r²SCAN", "starting_structure": "a calculated one from the Alexandria database"}, "ground_state": {"method": "r²SCAN", "program": "dft", "energy_above_hull_meV_per_atom": 73, "magnetic_order": "ferrimagnetic", "kind_of_order_is_decided_in_this_method": false}, "notes_on_the_results": {"notes": ["In 10²¹ V/m², Vzz comes out as −1.94 (asymmetry 0.00) at Pd. That isn't given as a value, since it's what is left of large parts that cancel, on which our codes have disagreed.", "By Löwdin's projections, S's p orbital along the axis of Vzz holds 1.43 electrons, and the two across it 1.59 each on average. These counts move charge from anions to cations, so they compare only between sites with like neighbours, and to about 0.03 electron. In our tests an imbalance of under 0.2 electron followed the gradient poorly.", "At Cr1 and Cr2, a coarser mesh of k-points may change the gradient by up to a quarter, or by 0.04 × 10²¹ V/m² where it is small.", "The remaining notes are on the crystal's structure and ground state.", "The magnetic order is undecided, since the lowest states are too close to rank with confidence."]}, "run_times": {"this_property": ["r²SCAN single point with electric field gradients, 2 runs (10 atoms, spin-polarised): 40 s (11×11×11 k-mesh) and 82 s (14×14×14 k-mesh) on 16 vCPUs (AMD EPYC).", "r²SCAN single point (10 atoms, 8×8×8 k-mesh, spin-polarised): 29 s on 16 vCPUs (AMD EPYC).", "Together these used 40 vCPU-minutes."]}}